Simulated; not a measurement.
{"formula": "LiTaO3", "space_group": "Pnma", "property": "refractive index and optical absorption", "method": {"name": "r²SCAN by independent particles, moved to HSE06's gap, without excitons, local fields, phonons or spin–orbit coupling", "program": "dft", "known_error": "In our tests on 54 crystals with direct gaps over 1.2 eV, it missed the refractive index measured below the gap by 3% on average, while Abbe numbers were about a quarter too high, and absorption near the edge was often only half the measured."}, "notes": ["The onsets share the error of HSE06's gap. In our tests on 35 oxides of early transition metals to which it gave over 4 eV, HSE06's gap was always wider than the measured one, mostly an edge of absorption, by 1.0 eV on average.", "The remaining notes are on the crystal's structure and ground state.", "A crystal with this formula and space group has been made, but this one began from another, predicted structure, and needn't have the same arrangement of atoms.", "In a wide-gap oxide of Ti, V, Nb, Ta, Mo or W, the gap in r²SCAN is typically 0 to 15% below the measured edge of absorption, by our tests."], "caution": "Some of these results are doubtful; see the notes after them.", "structure": {"cell": {"a": 5.415, "b": 7.533, "c": 5.176}, "sites": [["Li", "4c", 0.0014, 0.25, 0.4992], ["Ta", "4a", 0, 0, 0], ["O", "4c", 0.4681, 0.25, 0.6169], ["O", "8d", 0.1913, 0.559, 0.6855]], "relaxed_in": "r²SCAN", "starting_structure": "a calculated one from the Open Quantum Materials Database"}, "values": {"refractive_index_at_long_wavelengths": 2.13, "electronic_permittivity": 4.52, "refractive_index_at_589_nm": 2.18, "refractive_index_at_589_nm_by_polarisation": {"along a": 2.2, "along b": 2.18, "along c": 2.17}, "birefringence_at_long_wavelengths": 0.029, "birefringence_at_589_nm": 0.034, "abbe_number": 27, "onset_of_direct_absorption_at_1_per_μm_eV": 4.85, "onset_above_band_gap_eV": 0.08, "onset_of_direct_absorption_at_10_per_μm_eV": 4.98, "direct_absorption_at_589_nm_per_μm": 0, "efficiency_of_an_ideal_solar_cell_0.5_μm_thick_by_direct_absorption_percent": 0.0}, "measured": ["Measured on LiTaO3 (R3c): electronic permittivity 4.5 (single crystal, in the basal plane, 300 K, infrared reflectivity fit).", "Measured on LiTaO3 (R3c): electronic permittivity 4.53 (single crystal, along c, 300 K, infrared reflectivity fit).", "Measured on LiTaO3 (R3c): electronic permittivity 4.75 (single crystal, at 500 nm, along c, square of index near 500 nm, not long-wavelength limit).", "Measured on LiTaO3 (R3c): refractive index 2.18.", "Measured on LiTaO3 (R3c): refractive index 2.242 (at 450 nm, in the basal plane).", "Measured on LiTaO3 (R3c): refractive index 2.19 (at 600 nm, along c, 298 K).", "Measured on LiTaO3 (R3c): refractive index 2.18 (at 633 nm, zero field).", "Measured on LiTaO3 (R3c): refractive index 2.18 (single crystal, at 630 nm, in the basal plane).", "Measured on LiTaO3 (R3c): refractive index 2.18 (at 630 nm, along c, 298 K).", "Measured on LiTaO3 (R3c): refractive index 2.18 (single crystal, at 633 nm, listed as n0).", "Measured on LiTaO3 (R3c): refractive index 2.176 (single crystal, in the basal plane, n0).", "Measured on LiTaO3 (R3c): refractive index 2.18 (at 550 nm, along c, 300 K).", "Measured on LiTaO3 (R3c): size of the birefringence 0.006 (single crystal, at 589 nm).", "Measured on LiTaO3 (R3c): size of the birefringence 0.002 (stoichiometric, negative sign)."], "ground_state": {"method": "r²SCAN", "program": "dft", "energy_above_hull_meV_per_atom": 23, "magnetic_order": "none"}, "notes_on_the_results": {"notes": ["Every transition is moved up by 1.01 eV, which makes the least direct gap 4.79 eV, as in HSE06. That is also its band gap, to within 0.02 eV.", "The transition across r²SCAN's least direct gap, at Γ, is allowed: its Kane energy 2|p|²/m is 1.41 eV, as a mean over polarisations (4.2 along a, 0.00 along b and 0.00 along c). Another strong transition lies only 0.09 eV higher, and isn't counted.", "The polarisations' onsets lie close together: their spread, from where one reaches 1 per μm to where all do, is 0.05 eV.", "Up to 12 eV, the mean ε₂, smoothed by 0.1 eV, has peaks of 8.1 at 7.2 eV and 4.1 at 10.8 eV.", "Spin–orbit coupling, which is left out, narrows the least direct gap by 0.09 eV, and may move the onsets by as much.", "The remaining notes are on the crystal's structure and ground state.", "The crystal lies 23 meV per atom above another structure of this formula, a measured one (COD 2101846) in space group R3c."]}, "run_times": {"this_property": ["HSE06 single point with band energies (20 atoms, 24 k-points, bands at 9 k-points): 14 s on 16 vCPUs (Intel Xeon).", "r²SCAN single point with independent-particle optics (20 atoms, 90 k-points, 139 bands, k·p interpolation between the k-points): 82 s on 4 vCPUs (Intel Xeon).", "r²SCAN single point with independent-particle optics (20 atoms, 90 k-points, 1 k-point for the optics, 52 empty bands): 22 s on 4 vCPUs (Intel Xeon).", "Together these used 11 vCPU-minutes."]}}